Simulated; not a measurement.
{"formula": "RbNa2NbBr8", "space_group": "P-1", "property": "orbital make-up of the electronic states", "method": {"name": "r²SCAN+rVV10, with Löwdin's projections of the states", "program": "our DFT code", "known_error": "In our tests on 61 crystals, our DFT code and VASP agreed within 0.05 eV on a centre and 1 point on a share nine times in ten, but another choice of orbitals often changes a share by 10 to 60% of itself, and typically moves a centre by 0.1 eV, or by 0.3 for an early metal's d and 0.7 for a metal's p."}, "notes": ["Our DFT code projects the states on free atoms' orbitals, made orthogonal by Löwdin's method, and our own script averages over energy, so counts and shares are approximate.", "A shell's centre is the mean energy of the middle 80% of its filled states, over all its element's atoms, and its marks are the means around their 10% and 90% points. Its count includes its share of the bonds, so a formally empty shell has one too.", "Energies are from the valence-band top, and states are counted down to −17 eV. A shell may have gaps between its marks, so its centre is a mean and needn't be a level. Weight in a distant band can pull a mark far out, and the centre too.", "The shares of the highest filled and the lowest empty state are means over any states that are degenerate with them. Those within 0.3 eV can differ, since a flatter band nearby can outweigh that state.", "The rest of the states lies in shells that aren't named, such as most elements' outer s, or in no orbital, as between the atoms. Most metals' empty p shells aren't projected on, so their neighbours' counts and shares take in part of that weight.", "These states are calculated without spin–orbit coupling, which would split Br 4p and Rb 4p."], "caution": "The crystal's structure or ground state is in some doubt; see the notes after the results.", "structure": {"cell": {"a": 6.11, "b": 7.64, "c": 9.992, "alpha": 64.47, "beta": 78.36, "gamma": 83.18}, "sites": [["Rb", "1a", 0, 0, 0], ["Na", "2i", 0.4531, 0.4532, 0.1984], ["Nb", "1g", 0, 0.5, 0.5], ["Br", "2i", 0.099, 0.489, 0.7425], ["Br", "2i", 0.2491, 0.2032, 0.5187], ["Br", "2i", 0.3104, 0.7221, 0.3441], ["Br", "2i", 0.4756, 0.2042, 0.0659]], "relaxed_in": "r²SCAN+rVV10", "starting_structure": "a calculated one from the Alexandria database"}, "values": {"filled_shells": {"Rb 4p": {"electrons_per_atom": 6.0, "centre_eV": -9.58, "lower_mark_eV": -9.7, "upper_mark_eV": -9.5}, "Nb 4d": {"electrons_per_atom": 3.6, "centre_eV": null, "lower_mark_eV": null, "upper_mark_eV": -2.5}, "Br 4p": {"electrons_per_atom": 5.4, "centre_eV": -1.92, "lower_mark_eV": -3.9, "upper_mark_eV": -0.5}}, "shares_within_0.3_eV_of_the_valence_band_top_percent": {"Br 4p": 98, "the rest": 2}, "shares_within_0.3_eV_of_the_conduction_band_bottom_percent": {"Nb 4d": 67, "Br 4p": 29, "the rest": 3}, "shares_of_the_highest_filled_state_percent": {"Br 4p": 99, "the rest": 1}, "shares_of_the_lowest_empty_state_percent": {"Nb 4d": 70, "Br 4p": 26, "the rest": 4}}, "ground_state": {"method": "r²SCAN+rVV10", "program": "our DFT code", "energy_above_hull_meV_per_atom": 110, "magnetic_order": "none"}, "notes_on_the_results": {"notes": ["Part of Nb 4d lies far down, among the s bands, which pull its lower mark down to −9.5 eV, and can pull its centre too, which comes out at −3.81 eV, so neither is given as a value.", "The highest energy at which Rb 4p holds most of the states is −9.47 eV, and the next band begins 4.95 eV above that.", "The remaining notes are on the crystal's structure and ground state.", "At its size, the gap in r²SCAN+rVV10 is typically 20 to 40% too narrow, by our tests, and can be under half the real one."]}, "run_times": {"this_property": ["Our DFT code, r²SCAN+rVV10 single point with density of states (12 atoms, 60 k-points, 560-point k-mesh for the density of states): 34 s on 16 vCPUs (AMD EPYC)."]}}